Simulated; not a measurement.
{"formula": "Sr4Ca3Rh2", "space_group": "C2/m", "property": "Bader charges", "method": {"name": "r²SCAN, with Bader's analysis of the density", "program": "our DFT code", "known_error": "In our tests on over 100 crystals, our DFT code's and VASP's mean charges of an element differed by 0.01 e in the median, and by about 0.3 e at most, in perchlorates, where our DFT code's match a calculation with all the electrons."}, "notes": ["Sites are numbered by element in the order of the structure's list, and are given only where an element's atoms differ by 0.05 e or more.", "A Bader charge is not an oxidation state: in a salt it's usually smaller, and in an alloy it also counts how the atoms share the space.", "Our own script averages the atoms' charges, and gives any maximum of the density on a bond between two like atoms of a non-metal or metalloid to those atoms.", "Electrons between the atoms, as in an electride, count as an atom's unless the density has a maximum there."], "structure": {"cell": {"a": 18.085, "b": 4.22, "c": 9.645, "beta": 116.7}, "sites": [["Sr", "4i", 0.2251, 0, 0.1367], ["Sr", "4i", 0.3807, 0, 0.635], ["Ca", "2a", 0, 0, 0], ["Ca", "4i", 0.0782, 0, 0.7197], ["Rh", "4i", 0.4009, 0, 0.0668]], "relaxed_in": "r²SCAN", "starting_structure": "a calculated one from the Alexandria database"}, "values": {"mean_charges_e": {"Sr": 0.83, "Ca": 0.73, "Rh": -2.77}, "charges_of_unlike_sites_e": {"Sr1": 0.95, "Sr2": 0.72, "Ca1": 0.92, "Ca2": 0.64}, "mean_basin_volumes_Å3": {"Sr": 34.0, "Ca": 28.7, "Rh": 53.3}}, "ground_state": {"method": "r²SCAN", "program": "our DFT code", "energy_above_hull_meV_per_atom": 70, "magnetic_order": "none"}, "run_times": {"this_property": ["Our DFT code, r²SCAN single point with Bader charges (9 atoms, 288 k-points): 10 s on 16 vCPUs (AMD EPYC)."]}}